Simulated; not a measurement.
{"formula": "TlNiSO4", "space_group": "P2_1/m", "property": "refractive index and optical absorption", "method": {"name": "r²SCAN+U by independent particles, moved to HSE06's gap, without excitons, local fields, phonons or spin–orbit coupling", "program": "dft", "known_error": "We have no test on magnets, and in our tests on 54 other crystals with direct gaps over 1.2 eV, it missed the refractive index measured below the gap by 3% on average."}, "notes": ["In a magnet one shift for all transitions is crude, and those within an ion's own shell, which colour many such crystals, are missing. If p, d or f levels of Tl form a band edge, spin–orbit coupling mixes them, which can shrink the spread between polarisations.", "The onsets share the error of HSE06's gap. In our tests on 44 magnetic insulators of 3d metals, HSE06 missed the measured gap, mostly an edge of absorption, by 0.7 eV on average, and was usually too wide.", "The remaining notes are on the crystal's structure and ground state.", "In our tests on oxides, the gap in r²SCAN with a U missed measured ones by 0.5 eV on average, and was about as often too wide as too narrow.", "With spin–orbit coupling a gap in r²SCAN+U is usually too narrow, so it needn't be nearer the real one than the gap without.", "r²SCAN+U can choose the wrong magnetic order, or give one to a crystal that really has none."], "caution": "Some of these results are doubtful; see the notes after them.", "values": {"refractive_index_at_long_wavelengths": 2.18, "electronic_permittivity": 4.75, "refractive_index_at_589_nm": 2.83, "refractive_index_at_589_nm_by_polarisation": {"along b": 1.85, "perpendicular to the ab plane": 1.88, "along a": 4.12}, "birefringence_at_long_wavelengths": 0.961, "birefringence_at_589_nm": 2.269, "abbe_number": null, "onset_of_direct_absorption_at_1_per_μm_eV": 2.22, "onset_above_band_gap_eV": 0.06, "onset_of_direct_absorption_at_10_per_μm_eV": 2.27, "direct_absorption_at_589_nm_per_μm": 0, "efficiency_of_an_ideal_solar_cell_0.5_μm_thick_by_direct_absorption_percent": 17.6}, "structure": {"cell": {"a": 5.569, "b": 6.331, "c": 6.396, "beta": 100.54}, "sites": [["Tl", "2e", 0.1237, 0.25, 0.2899], ["Ni", "2e", 0.621, 0.25, 0.2946], ["S", "2e", 0.4994, 0.25, 0.7516], ["O", "2e", 0.6191, 0.25, 0.9753], ["O", "2e", 0.6948, 0.25, 0.6213], ["O", "4f", 0.3362, 0.0645, 0.6966]], "relaxed_in": "r²SCAN+U (U = 2.4 eV on Ni)", "starting_structure": "a calculated one from the Alexandria database"}, "ground_state": {"method": "r²SCAN+U", "program": "dft", "energy_above_hull_meV_per_atom": 172, "magnetic_order": "antiferromagnetic"}, "notes_on_the_results": {"notes": ["Every transition is moved up by 0.51 eV, which makes the least direct gap 2.22 eV, as in HSE06. The band gap in HSE06 is 2.16 eV, and without phonons nothing is absorbed between the two.", "The transition across r²SCAN+U's least direct gap is allowed: its Kane energy 2|p|²/m is 2.39 eV, as a mean over polarisations.", "Some polarisation reaches 1 per μm at 2.22 eV, and at 2.95 eV all of them do, a spread of 0.73 eV. The first polarisation lies along a and the last at 44° from b, 90° apart.", "Up to 9 eV, the mean ε₂, smoothed by 0.1 eV, has peaks of 7.5 at 2.6 eV, 1.4 at 4.6 eV and 1.5 at 5.9 eV.", "The mean index rises by 0.1059 from 656 to 486 nm, for an Abbe number of 17.4, which doesn't count, since the crystal absorbs at or near those wavelengths.", "Sunlight (AM1.5G) offers 11.3 mA/cm² above the band gap of 2.16 eV, of which a film 500 nm thick on a mirror, with no reflection at its front, absorbs 10.3 by direct transitions. With only the radiative loss of a perfect absorber with that gap, a film's efficiency would be 17.6%.", "Spin–orbit coupling, which is left out, narrows the band gap by an estimated 0.27 eV, and may move the onsets by as much. The absorption at 589 nm could then be much stronger.", "The remaining notes are on the crystal's structure and ground state.", "The crystal's relaxation moved far from the starting structure."]}, "run_times": {"this_property": ["HSE06 single point with band energies (28 atoms, 3×3×3 k-mesh, bands at 7 k-points, spin-polarised): 68 s on 32 vCPUs (Intel Xeon).", "r²SCAN+U single point with independent-particle optics (28 atoms, 90 k-points, 233 bands, k·p interpolation between the k-points, spin-polarised): 3.5 min on 16 vCPUs (Intel Xeon).", "r²SCAN+U single point with independent-particle optics (28 atoms, 90 k-points, 1 k-point for the optics, 62 empty bands, spin-polarised): 78 s on 16 vCPUs (Intel Xeon).", "Together these used 1.9 vCPU-hours."]}}